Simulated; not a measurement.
{"formula": "VMoCrMn", "space_group": "F-43m", "property": "relaxed structure and formation energy", "method": {"name": "r²SCAN", "program": "dft", "known_error": "On magnetic metals in our tests, it missed measured formation enthalpies by 0.08 eV per atom and volumes by 2% on average. Its competing phases and elements may have used any of our builds. Put on one zero, their energies agreed within 0.13 meV per atom in nine of ten, but about one magnetic run in fifty ended in another state."}, "notes": ["A learned potential took the relaxation's first steps, and DFT finished it. No distortion of lower symmetry was looked for, except any that an order of spins or orbitals brings, so the crystal may be unstable against one.", "The hull is built from a list of measured and predicted phases of these elements, in the same method. Most of those were relaxed by a learned potential and then loosely by DFT, which in a few left the potential's cell as it was.", "In our tests the cohesive energies of 22 transition metals missed by 0.4 eV per atom on average, and a compound carries its elements' errors in proportion.", "The states at the Fermi level are averaged over about 0.1 eV.", "Our list of phases has no other structure of this formula, so none was compared.", "r²SCAN puts the magnetic metals Cr, Fe and Co too low in energy beside many of their compounds, so one that has been made can seem unstable, most of all where that element is among its competing phases. In our tests, the formation energies of CoSb, Co₂P, Zr₂Co, HfCo₂, FeGe, FeSi and Cr₃Si lay about 0.1 to 0.2 eV per atom above measured ones, but those of Pt's alloys with Cr or Fe (CrPt₃, FePt, FePt₃ and Fe₃Pt) lay about as far below.", "r²SCAN can give a metal moments that are too large, or that the real one lacks, and can choose the wrong order."], "values": {"formation_energy_eV_per_atom": 0.033, "energy_above_hull_meV_per_atom": 148, "cohesive_energy_eV_per_atom": 4.22, "band_gap_eV": 0.0, "states_at_fermi_level_per_eV_per_atom": 0.64, "unenhanced_sommerfeld_coefficient_mJ_per_K2_per_mol_of_atoms": 1.52, "density_g_per_cm3": 8.02, "volume_Å3_per_atom": 13.14, "magnetic_order": "ferrimagnetic", "kind_of_order_is_decided_in_this_method": true, "net_moment_μB_per_formula_unit": 0.36, "dimensions_of_bonding": 3, "is_polar": false, "nearest_neighbours_Å": {"Mo–Cr": 2.57, "V–Cr": 2.57, "V–Mn": 2.57}, "neighbours": {"V": "4 Cr at 2.57 Å, 4 Mn at 2.57 Å and 6 Mo at 2.97 Å", "Mo": "4 Cr at 2.57 Å, 4 Mn at 2.57 Å and 6 V at 2.97 Å", "Cr": "4 Mo at 2.57 Å, 4 V at 2.57 Å and 6 Mn at 2.97 Å", "Mn": "4 V at 2.57 Å, 4 Mo at 2.57 Å and 6 Cr at 2.97 Å"}, "lowest_mixture_of_other_formulas": [{"formula": "VMn", "space_group": "Pm-3m", "share_of_atoms": 0.3, "formation_energy_eV_per_atom": -0.224, "structure_is_from": "the Materials Project"}, {"formula": "VMo5", "space_group": "Cmmm", "share_of_atoms": 0.3, "formation_energy_eV_per_atom": -0.078, "structure_is_from": "Alexandria"}, {"formula": "Cr", "share_of_atoms": 0.25}, {"formula": "VMn2", "space_group": "I4/mmm", "share_of_atoms": 0.15, "formation_energy_eV_per_atom": -0.161, "structure_is_by_analogy": true}], "energy_above_that_mixture_meV_per_atom": 148}, "structure": {"cell": {"a": 5.945}, "sites": [["V", "4a", 0, 0, 0], ["Mo", "4b", 0.5, 0.5, 0.5], ["Cr", "4c", 0.25, 0.25, 0.25], ["Mn", "4d", 0.75, 0.75, 0.75]], "relaxed_in": "r²SCAN", "before_relaxation": {"source": "a calculated one from the Alexandria database", "space_group": "F-43m", "cell": {"a": 5.903}, "sites": [["V", "4a", 0, 0, 0], ["Mo", "4b", 0.5, 0.5, 0.5], ["Cr", "4c", 0.25, 0.25, 0.25], ["Mn", "4d", 0.75, 0.75, 0.75]]}}, "notes_on_the_results": {"notes": ["The formation energy is relative to bcc V, bcc Mo, antiferromagnetic bcc Cr and antiferromagnetic δ-Mn (lower in r²SCAN than its usual form)."]}, "run_times": {"relaxation_and_ground_state": ["The learned potential PET-OMat, first guess at the structure, which DFT may not use (4 atoms): 11 s on 4 vCPUs (AMD EPYC).", "r²SCAN single point, 2 runs (4 atoms, spin-polarised): 7 s (8×8×8 k-mesh, light settings) and 20 s (6×6×6 k-mesh) on 4 vCPUs.", "r²SCAN relaxation, 2 runs (4 atoms, 9×9×9 k-mesh, spin-polarised): 30 s (6 steps) and 34 s (9 steps) on 4 vCPUs (Intel Xeon).", "r²SCAN relaxation, 2 runs (4 atoms, 16×16×16 k-mesh, spin-polarised): 23 s (6 steps) and 28 s (5 steps) on 16 vCPUs (Intel Xeon).", "r²SCAN single point, 27 runs (light settings): from 3 s (4 atoms, 9×9×9 k-mesh) to 58 s (8 atoms, 432 k-points, spin-polarised) on 4 vCPUs, summing to 6.2 min.", "r²SCAN single point with band energies (4 atoms, 16×16×16 k-mesh, bands at 145 k-points, spin-polarised): 47 s on 4 vCPUs (Intel Xeon).", "Together these used 48 vCPU-minutes."]}}